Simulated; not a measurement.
{"material": "amorphous Zr₂Al₂O₇", "defect": "S in place of O", "method": "These results are calculated by density functional theory, in the hybrid HSE06 unless a key names another functional. The film is modelled by 6 periodic cells, with no surface, which were chosen from 8 for a low energy and a wide gap. First the learned potential PET-MAD-S 1.6 quenched them from the melt at about 60 K/ps, with springs to keep hot anions from pairing. r²SCAN then aged each by keeping whichever of over 100 local disturbances lowered it, and r²SCAN+rVV10 relaxed it to zero stress. Plain r²SCAN then relaxed its atoms once more. Each site is a random O atom of a cell. The film only relaxes about the defect, and isn't melted or annealed with it, so an impurity that was there during growth may be bonded otherwise. Our plane-wave PAW DFT code relaxed each charge at fixed volume and spin, first in r²SCAN (500 eV) from distorted starts and from the neighbouring charges' structures, and then in HSE06 (450 eV) from the best of those, at Γ. Spin–orbit coupling and zero-point motion are left out. Charged cells have Kumagai and Oba's correction, and vertical levels that of Gake et al., both in our own code, with the film's dielectric constants from perturbation theory in r²SCAN, at Γ in one to three of its cells.", "known_error": "In our tests, mostly on vacancies, H and main-group guests in oxides and nitrides, a site's thermodynamic level in HSE06 moved by 0.05 eV in VASP at the same structures (root mean square), by 0.2 in a cell four times as large, and by 0.2 with 60% more starts, which moved a mean of six sites by 0.1. Most hardly moved, and a few by 1 eV or more. Those starts moved HSE06's vertical levels by 0.4 eV, and formation energies in both HSE06 and r²SCAN by 0.2, apart from two sites in Si₃N₄. Where we compared them, HSE06's gaps of such cells lay from about 1.5 eV under measured ones (SiO₂ and AlN) to about 1 over (Nb₂O₅), so whether a level near an edge is in a real film's gap isn't settled.", "check_against_measurements": "In HSE06, eleven vertical levels in amorphous oxides were 0.9 eV from measured absorption, photoemission and detrapping energies (root mean square), which misses our bar of 0.6, though an absorption also has the attraction that these leave out. The error in a change was 1.2 eV, against 2.1 for predicting none. HSE06's thermodynamic levels in two silicate glasses failed against redox potentials in melts: under 80% of pairs were in order, and changes were worse than predicting none. A melt compensates each charge and these cells don't, and the errors follow the defect's charge, by about 1 eV for each unit.", "definitions": "A level is the Fermi level at which two relaxed charges are equal in energy, whatever barrier lies between them. A vertical level keeps the atoms of its first charge, and has no attraction between electron and hole. Each method's edges are its own highest filled and lowest empty levels of the same cell with nothing added. They can be tail states, and they and the film's own traps can lie on the miscoordinated atoms that a fast quench leaves. U is the level at which a charge gains an electron less that at which it loses one. It is given only at sites where every carrier is on or beside the defect, so its mean needn't be the difference of the mean levels. A carrier counts as spread if under about half of it lies in a sphere of 15 atoms' volume. So small a cell can't hold a shallow, hydrogen-like state. A state with no unpaired electron is spin-restricted. Each method has its own state of each charge, which is the lowest that it found, except that one with a spread carrier has to be 0.7 eV lower to count, and one with a carrier trapped elsewhere 0.5 eV. Charges that weren't tried can be lower, as the film itself can trap further carriers. A bond is any contact within 0.45 Å of the covalent radii's sum that no third atom bridges at over 80°. Formation energies have the Fermi level at the method's own valence edge, and exchange atoms with orthorhombic S₈ and O₂ molecules. They leave out what the glass itself gained, where undoing the defect shows a gain. An atom's spin or share is that in its Voronoi cell.", "charges_tried": ["+2", "+1", "0", "−1"], "site": "3 of 6", "place_angstrom": [9.65, 6.64, 7.86], "bonds_of_the_O_that_was_there_in_r2scan": "Al at 1.82, Al at 1.90, Zr at 2.16 Å", "the_host_cells_atoms_by_number_of_bonds_in_r2scan": {"Al": {"4": 6, "5": 11, "6": 3}, "O": {"2": 1, "3": 41, "4": 27, "5": 1}, "Zr": {"6": 5, "7": 9, "8": 6}}, "structure_before_relaxing_made_from_the_r2scan_host": {"lattice_angstrom": [[10.714, -0.112, -0.117], [-0.111, 10.955, 0.181], [-0.117, 0.184, 10.579]], "positions_angstrom": {"Al1": [8.22, 5.97, 4.53], "Al2": [-0.12, 9.54, 8.45], "Al3": [1.67, 11.92, 8.99], "Al4": [3.03, 5.37, 9.95], "Al5": [2.36, 6.04, 5.57], "Al6": [3.88, 1.42, 3.73], "Al7": [2.24, 8.37, 7.06], "Al8": [3.09, 9.42, 4.25], "Al9": [5.32, 5.04, 1.35], "Al10": [0.44, 10.5, 5.94], "Al11": [8.19, 6.18, 1.5], "Al12": [6.21, 10.92, 4.42], "Al13": [10.07, 7.25, 6.2], "Al14": [9.05, 4.87, 7.51], "Al15": [2.43, 8.72, 9.98], "Al16": [0.48, 9.7, 2.77], "Al17": [6.4, 0.67, 9.99], "Al18": [9.58, 0.92, 4.0], "Al19": [8.04, 8.99, 10.18], "Al20": [10.27, 1.46, 7.39], "O21": [3.46, 7.43, 6.14], "O22": [1.35, 4.75, 6.34], "O23": [5.18, 2.95, 7.46], "O24": [4.55, 4.38, 10.53], "O25": [7.58, 3.0, 1.59], "O26": [10.49, 10.19, 4.18], "O27": [0.03, 1.33, 9.42], "O28": [7.52, 8.66, 8.51], "O29": [3.18, 10.85, 3.2], "O30": [9.52, 5.05, 0.88], "O31": [9.71, 9.64, 9.77], "O32": [1.08, 7.31, 6.11], "O33": [3.54, 7.08, 9.63], "O34": [7.69, 10.77, 10.78], "O35": [8.66, 0.64, 7.5], "O36": [5.28, 4.23, 2.88], "O37": [8.04, 10.95, 4.48], "O38": [4.25, 8.09, 3.63], "O39": [9.62, 4.55, 9.16], "O40": [3.62, 9.01, 1.01], "O41": [9.45, 2.41, 0.06], "O42": [1.24, 5.3, 9.75], "O43": [9.86, 9.13, 6.68], "O44": [9.32, 5.28, 5.77], "O45": [4.66, 10.03, 5.07], "O46": [3.22, 2.28, 2.34], "O47": [9.79, 1.19, 2.27], "O48": [10.56, 1.17, 5.52], "O49": [6.85, 3.41, 5.56], "O50": [5.54, 9.14, 7.09], "O51": [0.85, 3.25, 1.36], "O52": [8.86, 7.26, 0.18], "O53": [2.43, 5.87, 3.78], "O54": [8.99, 2.66, 4.07], "O55": [9.31, 3.02, 7.04], "O56": [4.94, 0.8, 0.14], "O57": [1.74, 8.62, 3.27], "O58": [7.41, 7.53, 2.46], "O59": [2.77, 5.2, 1.28], "O60": [2.07, 10.51, 10.01], "O61": [8.18, 5.06, 3.06], "O62": [6.55, 6.13, 5.12], "O63": [6.73, 2.38, 9.48], "O64": [6.9, 5.35, 0.56], "O65": [1.14, 8.31, 8.6], "O66": [1.11, 2.54, 7.71], "O67": [3.78, 1.5, 5.49], "O68": [9.22, 7.45, 4.58], "O69": [6.28, -2.27, 10.36], "O70": [6.42, 0.61, 5.99], "O71": [7.17, 8.8, 5.33], "O72": [0.19, 4.42, 3.54], "O73": [3.35, 1.3, 7.99], "O74": [9.58, 9.36, 1.94], "O75": [1.88, 2.93, 4.71], "O76": [3.47, 9.21, 8.28], "O77": [1.38, 7.54, 0.54], "O78": [4.77, 6.65, 1.66], "O79": [1.06, -0.05, 1.41], "O80": [2.39, 2.13, 10.19], "O81": [5.61, 6.62, 7.51], "O82": [6.43, 9.87, 2.97], "O83": [0.66, 10.96, 7.73], "O84": [7.36, 4.45, 8.02], "O85": [3.86, 4.81, 5.86], "O86": [3.2, 4.16, 8.53], "O87": [5.94, 11.2, 8.5], "O88": [2.13, 9.81, 5.86], "O89": [5.67, 1.46, 3.52], "Zr90": [3.04, 0.32, 0.98], "Zr91": [10.71, 3.5, 5.26], "Zr92": [9.77, 0.45, 11.0], "Zr93": [5.72, 4.83, 6.61], "Zr94": [4.5, 0.0, 6.83], "Zr95": [7.2, 2.18, 7.24], "Zr96": [2.76, 7.1, 2.16], "Zr97": [7.54, 9.91, 7.02], "Zr98": [5.23, 8.06, 8.8], "Zr99": [9.63, 3.32, 2.13], "Zr100": [2.14, 3.94, 2.8], "Zr101": [8.36, 9.04, 3.54], "Zr102": [10.45, 6.58, 9.86], "Zr103": [5.53, 8.5, 1.83], "Zr104": [5.37, 7.84, 5.46], "Zr105": [7.83, 4.01, 10.19], "Zr106": [4.36, 2.7, 9.4], "Zr107": [0.49, 3.38, 9.95], "Zr108": [6.79, 3.18, 3.46], "Zr109": [2.87, 3.12, 6.61], "S110": [9.65, 6.64, 7.86]}}, "gap_in_hse06_ev": 5.06, "gap_in_r2scan_ev": 3.94, "levels": [{"charges": "+2/+1", "above_valence_edge_in_hse06_ev": 2.48, "below_conduction_edge_in_hse06_ev": 2.58, "above_valence_edge_in_r2scan_ev": 1.54}, {"charges": "+1/0", "above_valence_edge_in_hse06_ev": 1.3, "below_conduction_edge_in_hse06_ev": 3.76, "above_valence_edge_in_r2scan_ev": 0.73}, {"charges": "0/−1", "above_valence_edge_in_hse06_ev": 4.67, "below_conduction_edge_in_hse06_ev": 0.39, "above_valence_edge_in_r2scan_ev": 3.85, "notes_on_hse06": ["Here a carrier lies mainly on the film's atoms beyond the defect's first neighbours at charge −1, in a trap that the film has anyway or that the defect made."]}, {"charges": "+2/0", "above_valence_edge_in_hse06_ev": 1.89, "below_conduction_edge_in_hse06_ev": 3.17, "above_valence_edge_in_r2scan_ev": 1.13}], "vertical_levels": [{"from_charge": "+2", "to_charge": "+1", "above_valence_edge_in_hse06_ev": 4.57, "below_conduction_edge_in_hse06_ev": 0.5}, {"from_charge": "+1", "to_charge": "+2", "above_valence_edge_in_hse06_ev": -0.25, "below_conduction_edge_in_hse06_ev": 5.32, "notes_on_hse06": ["Here it lies within the valence band."]}, {"from_charge": "+1", "to_charge": "0", "above_valence_edge_in_hse06_ev": 2.91, "below_conduction_edge_in_hse06_ev": 2.15}, {"from_charge": "0", "to_charge": "+1", "above_valence_edge_in_hse06_ev": 0.15, "below_conduction_edge_in_hse06_ev": 4.91}], "u_by_charge_in_hse06_ev": {"+1": -1.18}, "states_in_hse06": [{"charge": "+2", "unpaired_electrons": 0, "carriers": "on or beside the defect", "lowest_of_the_charges_tried_at_fermi_levels": "below 1.89 eV", "formation_energy_in_r2scan_ev": 1.38, "correction_included_in_hse06_ev": 0.66, "bonds_of_the_added_S": "O at 1.66, Al at 2.44, Al at 2.66, Zr at 2.69 Å", "new_bonds_between_anions": ["O28–S110 at 1.66 Å"], "other_minima": [{"uncorrected_energy_over_this_in_hse06_ev": 0.22, "unpaired_electrons": 0}], "unpaired_electrons_tried_in_either_method": [0, 2], "starts": {"HSE06": 2, "r²SCAN": 12}, "largest_force_ev_per_angstrom": 0.022, "relaxed_positions_of_atoms_that_moved_over_0.15_angstrom": {"Al13": [10.06, 7.35, 6.02], "Al14": [8.92, 4.57, 7.42], "O28": [7.92, 8.49, 8.41], "O39": [9.64, 4.7, 9.01], "O44": [9.33, 5.4, 5.9], "O50": [5.73, 9.13, 7.21], "O52": [8.86, 7.34, 0.36], "O69": [6.33, -2.25, 10.22], "O84": [7.29, 4.31, 8.02], "Zr97": [7.61, 9.95, 6.81], "Zr98": [5.09, 7.99, 8.82], "Zr102": [10.47, 6.6, 10.2], "S110": [8.84, 7.14, 8.13]}}, {"charge": "+1", "unpaired_electrons": 1, "carriers": "on or beside the defect", "formation_energy_in_r2scan_ev": 2.92, "correction_included_in_hse06_ev": 0.25, "bonds_of_the_added_S": "Al at 2.30, Al at 2.40, Zr at 2.68 Å", "atoms_with_most_spin": [{"atom": "S110", "spin": 0.54}, {"atom": "O28", "spin": 0.3, "from_the_added_atom_angstrom": 2.3, "bonds": "Al at 1.81, Zr at 2.02, Zr at 2.56 Å"}], "unpaired_electrons_tried_in_either_method": [1], "starts": {"HSE06": 1, "r²SCAN": 19}, "largest_force_ev_per_angstrom": 0.03, "relaxed_positions_of_atoms_that_moved_over_0.15_angstrom": {"Al6": [3.65, 1.58, 3.82], "Al13": [10.14, 7.5, 5.99], "Al14": [8.91, 4.63, 7.47], "O22": [1.4, 4.6, 6.15], "O29": [3.08, 10.93, 3.29], "O43": [9.95, 9.23, 6.57], "O44": [9.3, 5.11, 5.77], "O46": [3.25, 2.23, 2.15], "O67": [3.78, 1.33, 5.62], "O72": [0.29, 4.19, 3.58], "O75": [2.4, 2.85, 4.49], "O84": [7.27, 4.29, 8.04], "O89": [5.54, 1.53, 3.59], "Zr102": [10.48, 6.58, 10.18], "S110": [9.04, 6.97, 7.94]}}, {"charge": "0", "unpaired_electrons": 0, "lowest_of_the_charges_tried_at_fermi_levels": "above 1.89 eV and below 4.67 eV", "formation_energy_in_r2scan_ev": 3.65, "bonds_of_the_added_S": "Al at 2.30, Al at 2.33, Zr at 2.56, Al at 2.69 Å", "other_minima": [{"uncorrected_energy_over_this_in_hse06_ev": 0.06, "unpaired_electrons": 0}], "unpaired_electrons_tried_in_either_method": [0], "starts": {"HSE06": 2, "r²SCAN": 9}, "largest_force_ev_per_angstrom": 0.013, "relaxed_positions_of_atoms_that_moved_over_0.15_angstrom": {"Al1": [8.07, 6.01, 4.45], "Al2": [-0.22, 9.42, 8.36], "Al3": [1.66, 11.72, 9.08], "Al13": [10.38, 6.56, 5.83], "Al14": [8.88, 4.67, 7.45], "O22": [0.83, 5.24, 6.06], "O23": [4.98, 3.05, 7.55], "O28": [7.42, 8.87, 8.58], "O32": [1.14, 7.59, 5.96], "O39": [9.59, 4.37, 9.05], "O42": [1.15, 5.43, 9.82], "O43": [9.71, 9.47, 6.63], "O44": [9.07, 5.12, 5.69], "O49": [6.64, 3.36, 5.57], "O52": [8.79, 7.33, 0.32], "O55": [9.12, 2.92, 6.94], "O58": [7.41, 7.43, 2.61], "O60": [2.13, 10.38, 10.07], "O62": [6.39, 6.07, 5.08], "O66": [0.89, 2.77, 7.37], "O68": [9.36, 7.26, 4.45], "O71": [7.25, 8.64, 5.33], "O73": [3.19, 1.28, 7.95], "O75": [1.87, 3.12, 4.85], "O80": [2.39, 1.94, 10.25], "O84": [7.21, 4.36, 8.01], "O85": [3.63, 4.86, 6.12], "O86": [2.78, 3.96, 8.77], "O87": [5.69, 11.39, 8.53], "O88": [2.21, 9.94, 5.87], "Zr102": [10.44, 6.65, 10.15], "Zr107": [0.6, 3.44, 9.86], "S110": [9.35, 6.92, 7.86]}}, {"charge": "−1", "unpaired_electrons": 1, "carriers": "some trapped elsewhere in the film", "lowest_of_the_charges_tried_at_fermi_levels": "above 4.67 eV", "formation_energy_in_r2scan_ev": 7.5, "correction_included_in_hse06_ev": 0.03, "bonds_of_the_added_S": "Al at 2.30, Al at 2.34, Zr at 2.56 Å", "atoms_with_most_spin": [{"atom": "Zr93", "spin": 0.34, "from_the_added_atom_angstrom": 4.4, "bonds": "O at 2.06, O at 2.08, O at 2.10, O at 2.14, O at 2.19, O at 2.24 Å"}, {"atom": "Zr104", "spin": 0.31, "from_the_added_atom_angstrom": 4.6, "bonds": "O at 2.07, O at 2.09, O at 2.09, O at 2.11, O at 2.25, O at 2.32, O at 2.46 Å"}], "other_minima": [{"uncorrected_energy_over_this_in_hse06_ev": 0.26, "unpaired_electrons": 1}], "unpaired_electrons_tried_in_either_method": [1], "starts": {"HSE06": 4, "r²SCAN": 14}, "largest_force_ev_per_angstrom": 0.019, "relaxed_positions_of_atoms_that_moved_over_0.15_angstrom": {"Al1": [8.13, 6.01, 4.39], "Al2": [-0.23, 9.44, 8.36], "Al3": [1.65, 11.72, 9.08], "Al13": [10.37, 6.57, 5.84], "Al14": [8.87, 4.66, 7.41], "O22": [0.82, 5.25, 6.06], "O23": [4.94, 3.07, 7.55], "O28": [7.43, 8.91, 8.61], "O32": [1.1, 7.62, 5.98], "O35": [8.53, 0.69, 7.61], "O39": [9.62, 4.28, 8.98], "O42": [1.13, 5.49, 9.82], "O43": [9.7, 9.49, 6.64], "O44": [9.09, 5.13, 5.66], "O46": [3.18, 2.34, 2.48], "O49": [6.62, 3.33, 5.54], "O52": [8.8, 7.36, 0.33], "O55": [9.1, 2.92, 6.87], "O58": [7.43, 7.42, 2.61], "O60": [2.12, 10.38, 10.08], "O66": [0.87, 2.78, 7.37], "O68": [9.39, 7.28, 4.44], "O71": [7.25, 8.66, 5.34], "O73": [3.17, 1.28, 7.95], "O75": [1.84, 3.11, 4.83], "O80": [2.39, 1.93, 10.26], "O84": [7.22, 4.36, 7.99], "O85": [3.56, 4.84, 6.12], "O86": [2.72, 3.97, 8.82], "O87": [5.68, 11.41, 8.54], "Zr93": [5.6, 4.9, 6.55], "Zr95": [7.01, 2.18, 7.24], "Zr102": [10.47, 6.74, 10.15], "Zr107": [0.63, 3.47, 9.82], "S110": [9.32, 6.91, 7.86]}}]}